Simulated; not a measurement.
{"material": "amorphous In₅₅Zn₄₅ oxide", "family": "amorphous oxide semiconductors", "design": {"base": "Zn", "second": "In", "second_percent": 55, "third": null, "third_percent": 0, "fourth": null, "fourth_percent": 0}, "nominal_atomic_percent": {"In": 24.18, "O": 56.04, "Zn": 19.78}, "method": "One cell of this glass, which learned potentials quenched from the melt and DFT then relaxed. One cell's values scatter about the glass's. Springs kept the hot anions from pairing. So fast a quench leaves more disorder than a real glass has, and the composition may really crystallise or unmix. VASP then calculated the cells in r²SCAN+rVV10 at one k-point, without spin. A cell counts as relaxed if no force is over 0.15 eV/Å. A learned potential proposes how the ions follow a strain or a field, and directions in which it slides are pinned. That can leave one cell's modulus a fifth too high. The moduli are Voigt's averages, an upper bound. Neighbours are counted within 1.32 times the cation's usual distance to its three nearest anions, and their means are over the cations. The mean bond length averages each kind of bond's median. The formation energy is from the elements' crystals and molecules, whose runs had their own cutoff and k-meshes, with no correction. The electrons' responses are plain r²SCAN's. ε∞ is from our DFT code, by perturbation theory on a 3×3×3 mesh, with the cells as VASP had relaxed them. The ions' part of κ is VASP's, with Born charges from a finite field at one k-point. The spectrum is VASP's, of independent electrons on a 3×3×3 mesh, with the empty bands raised by HSE06's shift. Tauc's line is fitted where α is 30,000 to 200,000 per cm, and no gap is given where it ends well below the cells' lowest transitions. The index is at 633 nm, from our DFT code's ε∞, with that spectrum's dispersion.", "check_against_measurements": {"summary": "Against measurements on dense films and bulk glasses of oxides and oxynitrides, this method's mean error, and its root-mean-square error in a change, were: density 1% low and 5% (45 cases); Young's modulus 18% low and 21% (29 cases); index 1% high and 3% (34 cases); dielectric constant κ 3% low and 37% (76 cases); Tauc gap 13% low and 23% (31 cases, and 1 with no value). Over amorphous materials of all sorts, they were 1% high and 2% for 50 bond lengths, and 1% high and 13% for 53 coordination numbers. No formation energy or thermal conductivity was compared. Those cases had ε∞ from VASP's finite field at one k-point, so the index and κ with our DFT code's ε∞ haven't been compared with measurements.", "properties": {"density": {"bar": "met", "least_change_taken_as_resolved": "12%"}, "Young's modulus": {"bar": "missed, with an error in a change of 21% (23% among films), against a bar of 11% and 64% for predicting no change", "least_change_taken_as_resolved": "26%"}, "refractive index": {"bar": "missed, with an error in a change of 4.1% among films, against a bar of 3.5% and 19% for predicting no change", "least_change_taken_as_resolved": "7%"}, "dielectric constant κ": {"bar": "missed, with an error in a change of 37% (45% among films), against a bar of 15% and 90% for predicting no change", "least_change_taken_as_resolved": "57%"}, "mean bond length": {"bar": "missed, with an error in a change of 2.7% among films, against a bar of 2% and 22% for predicting no change", "least_change_taken_as_resolved": "4%"}, "mean coordination number": {"bar": "missed, with an error in a change of 13% (15% among films), against a bar of 10% and 69% for predicting no change", "least_change_taken_as_resolved": "17%"}}}, "atoms_in_the_cell": {"In": 24, "O": 56, "Zn": 20}, "density_g_per_cm3": 6.444, "youngs_modulus_gpa": 94.907, "mean_coordination": 5.023, "mean_bond_length_angstrom": 2.102, "formation_energy_ev_per_atom": -1.668, "static_dielectric_constant": 16.891, "refractive_index": 2.249, "bulk_modulus_gpa": 86.784, "shear_modulus_gpa": 36.012, "electronic_dielectric_constant": 4.597, "hse06_gap_between_levels_at_gamma_ev": 1.92, "failures": [], "structure_from_the_learned_potential": {"cubic_cell_side_angstrom": 10.889, "positions_angstrom": {"In": [[0.408, 10.598, 2.178], [9.957, 5.796, 7.487], [1.809, 0.964, 6.185], [8.971, 8.435, 2.145], [5.747, 8.67, 1.99], [10.693, 9.408, 5.362], [6.533, 4.639, 5.233], [7.001, 9.651, 4.694], [3.028, 10.084, 4.047], [10.644, 8.208, 9.637], [1.891, 0.277, 9.411], [4.159, 7.132, 4.495], [3.719, 8.428, 9.728], [8.779, 1.581, 5.33], [1.897, 5.337, 9.215], [4.97, 1.666, 4.9], [7.873, 10.543, 7.673], [10.302, 2.9, 0.119], [5.195, 0.476, 10.145], [10.628, 2.556, 7.997], [0.958, 6.762, 4.089], [3.98, 2.943, 7.722], [7.369, 8.195, 9.755], [3.123, 3.909, 3.802]], "O": [[1.571, 9.23, 10.168], [9.36, 4.596, 0.975], [5.198, 3.516, 3.829], [2.113, 1.908, 8.084], [6.89, 10.254, 9.583], [0.997, 0.29, 4.248], [7.496, 5.094, 3.474], [10.833, 2.118, 5.997], [1.053, 3.788, 3.877], [3.768, 0.112, 5.872], [7.875, 7.912, 3.922], [9.186, 2.292, 3.418], [5.495, 2.165, 8.99], [8.905, 6.839, 9.145], [0.84, 4.469, 7.458], [1.17, 4.192, 10.809], [5.568, 7.191, 9.338], [5.782, 3.123, 6.475], [9.75, 4.038, 9.087], [3.045, 2.776, 5.722], [7.035, 4.406, 9.228], [6.402, 9.439, 6.73], [2.891, 6.718, 10.597], [3.85, 10.371, 8.826], [10.118, 5.892, 3.283], [1.764, 6.495, 2.161], [10.524, 7.589, 0.73], [8.452, 1.835, 0.167], [2.698, 5.669, 4.851], [8.448, 1.702, 7.476], [4.855, 6.739, 2.449], [1.029, 10.005, 7.0], [8.917, 10.358, 5.745], [3.889, 4.884, 8.549], [5.946, 1.558, 1.001], [10.838, 1.229, 9.629], [6.851, 0.894, 4.819], [7.334, 7.571, 0.94], [2.275, 9.688, 2.048], [9.232, 9.56, 9.011], [10.598, 7.271, 5.846], [2.301, 8.306, 4.931], [5.509, 6.322, 5.834], [8.522, 5.092, 6.116], [4.636, 9.578, 0.504], [9.561, 10.287, 1.141], [5.965, 4.529, 0.734], [3.577, 7.989, 7.58], [7.264, 10.036, 2.519], [0.799, 6.952, 8.362], [0.645, 1.785, 1.582], [3.116, 1.24, 10.863], [3.422, 3.911, 1.736], [10.696, 8.837, 3.352], [4.95, 9.052, 3.964], [3.8, 1.017, 3.206]], "Zn": [[3.617, 0.181, 1.496], [2.234, 2.76, 0.775], [0.057, 5.739, 1.392], [5.214, 3.082, 1.913], [3.443, 5.831, 1.368], [4.544, 9.707, 7.109], [6.854, 2.941, 10.626], [9.115, 4.186, 2.94], [5.404, 5.271, 9.91], [8.562, 5.185, 10.155], [7.082, 2.989, 7.943], [1.238, 3.974, 5.736], [8.803, 6.435, 4.679], [6.624, 5.849, 1.974], [9.235, 0.173, 10.274], [1.755, 8.127, 6.974], [1.64, 8.095, 1.052], [0.268, 2.135, 3.518], [7.715, 0.808, 1.717], [4.817, 6.494, 7.572]]}}, "structure_relaxed_by_dft": {"cubic_cell_side_angstrom": 10.852, "positions_angstrom": {"In": [[0.424, 10.539, 2.129], [9.907, 5.786, 7.464], [1.783, 0.979, 6.152], [8.999, 8.319, 2.126], [5.77, 8.654, 1.993], [10.661, 9.377, 5.343], [6.505, 4.601, 5.214], [6.995, 9.623, 4.665], [3.014, 10.048, 4.032], [10.61, 8.205, 9.623], [1.868, 0.273, 9.36], [4.136, 7.108, 4.486], [3.713, 8.41, 9.698], [8.73, 1.612, 5.295], [1.878, 5.341, 9.187], [4.93, 1.671, 4.892], [7.87, 10.512, 7.625], [10.249, 2.866, 0.113], [5.196, 0.48, 10.121], [10.563, 2.545, 7.955], [0.933, 6.743, 4.072], [3.954, 2.939, 7.707], [7.343, 8.175, 9.707], [3.079, 3.913, 3.783]], "O": [[1.586, 9.202, 10.14], [9.314, 4.556, 0.971], [5.159, 3.522, 3.83], [2.091, 1.911, 8.054], [6.917, 10.253, 9.566], [0.977, 0.284, 4.222], [7.479, 5.039, 3.466], [10.772, 2.13, 5.938], [0.998, 3.806, 3.841], [3.739, 0.119, 5.856], [7.84, 7.868, 3.887], [9.102, 2.224, 3.33], [5.472, 2.184, 8.99], [8.869, 6.829, 9.102], [0.822, 4.46, 7.451], [1.145, 4.218, 10.81], [5.546, 7.172, 9.318], [5.744, 3.102, 6.468], [9.704, 4.023, 9.069], [3.002, 2.778, 5.688], [7.001, 4.415, 9.2], [6.397, 9.399, 6.707], [2.887, 6.699, 10.573], [3.856, 10.349, 8.794], [10.065, 5.917, 3.215], [1.819, 6.45, 2.199], [10.542, 7.483, 0.712], [8.405, 1.821, 0.198], [2.665, 5.648, 4.885], [8.425, 1.712, 7.441], [4.869, 6.724, 2.459], [1.011, 9.993, 7.002], [8.891, 10.346, 5.69], [3.865, 4.876, 8.535], [5.909, 1.539, 1.04], [10.772, 1.214, 9.588], [6.815, 0.912, 4.796], [7.333, 7.528, 0.927], [2.298, 9.642, 2.038], [9.228, 9.532, 8.913], [10.491, 7.231, 5.815], [2.268, 8.285, 4.937], [5.496, 6.29, 5.808], [8.502, 5.004, 6.089], [4.651, 9.542, 0.499], [9.589, 10.13, 1.063], [5.927, 4.52, 0.746], [3.579, 7.961, 7.555], [7.282, 10.025, 2.518], [0.792, 6.953, 8.326], [0.634, 1.765, 1.565], [3.101, 1.235, 10.81], [3.398, 3.894, 1.731], [10.691, 8.789, 3.34], [4.933, 9.031, 3.96], [3.758, 1.038, 3.205]], "Zn": [[3.632, 0.196, 1.492], [2.226, 2.75, 0.757], [0.143, 5.637, 1.354], [5.185, 3.069, 1.924], [3.488, 5.81, 1.362], [4.536, 9.678, 7.075], [6.822, 2.942, 10.616], [9.104, 4.168, 2.917], [5.361, 5.25, 9.888], [8.525, 5.189, 10.138], [7.059, 2.989, 7.933], [1.218, 4.007, 5.713], [8.764, 6.396, 4.671], [6.638, 5.833, 1.969], [9.122, 0.15, 10.246], [1.763, 8.115, 6.967], [1.673, 8.032, 1.052], [0.259, 2.117, 3.503], [7.706, 0.9, 1.835], [4.823, 6.473, 7.547]]}}, "run_times": ["melt and quench on the learned potential PET-MAD-S 1.6, 6 runs (98 to 100 atoms): 5,509 to 9,706 s each on 4 vCPUs (AMD EPYC, Intel Xeon).", "r²SCAN response to a field in our DFT code, 4 runs (98 to 100 atoms): 29 to 33 s each on one H100."]}